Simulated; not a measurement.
{"formula": "Pb2TiO(SeO3)2ClF", "space_group": "P2_1", "property": "infrared spectrum", "method": {"name": "r²SCAN, from the harmonic vibrations at Γ and the Born charges", "program": "dft", "known_error": "In our tests of r²SCAN on 200 measured infrared and Raman lines of 41 crystals, half of the frequencies were within 1.6% and nine in ten within 7%, soft ones worst, but no intensity was compared with a measurement."}, "notes": ["By symmetry, the optical modes are 41A + 40B, seen in both Raman and infrared spectra.", "Only a few kinds of bond are examined in naming a mode's motion, so it may also stretch others.", "The lines are at their harmonic, transverse frequencies. Stability away from Γ wasn't calculated. Intensities are areas, averaged over directions and for a mole of the formula as it's written. A relative one has the largest as 100. Brackets give the direction of the field that is absorbed. Only the main shares of the kinetic energy are given.", "r²SCAN can greatly overstate the polar distortion of a salt of Pb or Bi, and the frequencies and the static permittivity may then be well off.", "The values leave out spin–orbit coupling.", "The remaining notes are on the crystal's structure and ground state.", "The gap in r²SCAN is typically 20 to 30% too narrow, by our tests."], "values": {"infrared_active_lines": 81, "strongest_line_cm-1": 534, "its_intensity_km_per_mol": 1323, "total_intensity_km_per_mol": 12561, "highest_polar_longitudinal_frequency_cm-1": 892, "lines": [{"frequency_cm-1": 35, "symmetry": "A (∥ b)", "relative_intensity": 0, "raman_active": true, "kinetic_energy": "Pb 78%"}, {"frequency_cm-1": 37, "symmetry": "B (⊥ b)", "relative_intensity": 0, "raman_active": true, "kinetic_energy": "Pb 76%"}, {"frequency_cm-1": 45, "symmetry": "B (⊥ b)", "relative_intensity": 0, "raman_active": true, "kinetic_energy": "Pb 96%"}, {"frequency_cm-1": 47, "symmetry": "A (∥ b)", "relative_intensity": 0, "raman_active": true, "kinetic_energy": "Pb 86%"}, {"frequency_cm-1": 53, "symmetry": "B (⊥ b)", "relative_intensity": 4, "raman_active": true, "kinetic_energy": "Pb 80%"}, {"frequency_cm-1": 53, "symmetry": "A (∥ b)", "relative_intensity": 4, "raman_active": true, "kinetic_energy": "Pb 50%, O 16%"}, {"frequency_cm-1": 54, "symmetry": "B (⊥ b)", "relative_intensity": 5, "raman_active": true, "kinetic_energy": "Pb 63%, Se 19%"}, {"frequency_cm-1": 57, "symmetry": "A (∥ b)", "relative_intensity": 0, "raman_active": true, "kinetic_energy": "Pb 82%"}, {"frequency_cm-1": 60, "symmetry": "A (∥ b)", "relative_intensity": 2, "raman_active": true, "kinetic_energy": "Pb 70%"}, {"frequency_cm-1": 64, "symmetry": "A (∥ b)", "relative_intensity": 0, "raman_active": true, "kinetic_energy": "Pb 74%"}, {"frequency_cm-1": 72, "symmetry": "A (∥ b)", "relative_intensity": 0, "raman_active": true, "kinetic_energy": "Se 35%, Pb 30%, O 25%"}, {"frequency_cm-1": 77, "symmetry": "B (⊥ b)", "relative_intensity": 8, "raman_active": true, "kinetic_energy": "F 28%, O 26%, Pb 21%"}, {"frequency_cm-1": 86, "symmetry": "B (⊥ b)", "relative_intensity": 10, "raman_active": true, "kinetic_energy": "Pb 64%, Se 16%"}, {"frequency_cm-1": 90, "symmetry": "B (⊥ b)", "relative_intensity": 5, "raman_active": true, "kinetic_energy": "Pb 42%, O 24%, Cl 16%"}, {"frequency_cm-1": 92, "symmetry": "A (∥ b)", "relative_intensity": 13, "raman_active": true, "kinetic_energy": "Cl 58%, O 23%"}, {"frequency_cm-1": 92, "symmetry": "A (∥ b)", "relative_intensity": 20, "raman_active": true, "kinetic_energy": "O 35%, Pb 22%, Se 21%"}, {"frequency_cm-1": 98, "symmetry": "A (∥ b)", "relative_intensity": 0, "raman_active": true, "kinetic_energy": "O 33%, F 32%, Se 18%"}, {"frequency_cm-1": 98, "symmetry": "B (⊥ b)", "relative_intensity": 6, "raman_active": true, "kinetic_energy": "Cl 67%, Se 15%"}, {"frequency_cm-1": 100, "symmetry": "B (⊥ b)", "relative_intensity": 2, "raman_active": true, "kinetic_energy": "Se 45%, O 30%, Pb 19%"}, {"frequency_cm-1": 106, "symmetry": "A (∥ b)", "relative_intensity": 3, "raman_active": true, "kinetic_energy": "Se 38%, O 36%"}, {"frequency_cm-1": 113, "symmetry": "B (⊥ b)", "relative_intensity": 3, "raman_active": true, "kinetic_energy": "Cl 34%, O 29%, Se 24%"}, {"frequency_cm-1": 114, "symmetry": "A (∥ b)", "relative_intensity": 0, "raman_active": true, "kinetic_energy": "O 45%, Se 24%, F 17%"}, {"frequency_cm-1": 120, "symmetry": "B (⊥ b)", "relative_intensity": 7, "raman_active": true, "kinetic_energy": "Cl 53%, O 16%, Se 15%"}, {"frequency_cm-1": 122, "symmetry": "B (⊥ b)", "relative_intensity": 4, "raman_active": true, "kinetic_energy": "O 44%, Se 30%"}, {"frequency_cm-1": 128, "symmetry": "A (∥ b)", "relative_intensity": 14, "raman_active": true, "kinetic_energy": "Se 30%, Cl 29%, O 28%"}, {"frequency_cm-1": 137, "symmetry": "B (⊥ b)", "relative_intensity": 0, "raman_active": true, "kinetic_energy": "O 31%, Cl 30%, Se 30%"}, {"frequency_cm-1": 140, "symmetry": "A (∥ b)", "relative_intensity": 7, "raman_active": true, "kinetic_energy": "Cl 58%, Se 18%"}, {"frequency_cm-1": 146, "symmetry": "A (∥ b)", "relative_intensity": 46, "raman_active": true, "kinetic_energy": "Cl 32%, O 26%, Se 19%"}, {"frequency_cm-1": 146, "symmetry": "B (⊥ b)", "relative_intensity": 0, "raman_active": true, "kinetic_energy": "O 47%, Se 19%, Ti 15%"}, {"frequency_cm-1": 151, "symmetry": "A (∥ b)", "relative_intensity": 11, "raman_active": true, "kinetic_energy": "O 47%, Se 20%"}, {"frequency_cm-1": 158, "symmetry": "B (⊥ b)", "relative_intensity": 3, "raman_active": true, "kinetic_energy": "F 37%, Se 27%, O 20%"}, {"frequency_cm-1": 160, "symmetry": "A (∥ b)", "relative_intensity": 0, "raman_active": true, "kinetic_energy": "O 42%, Se 32%"}, {"frequency_cm-1": 164, "symmetry": "B (⊥ b)", "relative_intensity": 4, "raman_active": true, "kinetic_energy": "Se 34%, Cl 28%, O 24%"}, {"frequency_cm-1": 173, "symmetry": "A (∥ b)", "relative_intensity": 39, "raman_active": true, "kinetic_energy": "Se 35%, O 31%, Ti 15%"}, {"frequency_cm-1": 184, "symmetry": "B (⊥ b)", "relative_intensity": 3, "raman_active": true, "kinetic_energy": "O 54%, F 27%, Se 15%"}, {"frequency_cm-1": 184, "symmetry": "A (∥ b)", "relative_intensity": 0, "raman_active": true, "kinetic_energy": "O 59%, Se 24%"}, {"frequency_cm-1": 192, "symmetry": "B (⊥ b)", "relative_intensity": 3, "raman_active": true, "kinetic_energy": "O 56%, Cl 20%"}, {"frequency_cm-1": 192, "symmetry": "A (∥ b)", "relative_intensity": 18, "raman_active": true, "kinetic_energy": "O 50%, Cl 18%"}, {"frequency_cm-1": 202, "symmetry": "B (⊥ b)", "relative_intensity": 3, "raman_active": true, "kinetic_energy": "O 68%, Se 16%"}, {"frequency_cm-1": 207, "symmetry": "A (∥ b)", "relative_intensity": 3, "raman_active": true, "kinetic_energy": "O 44%, F 35%"}, {"frequency_cm-1": 222, "symmetry": "A (∥ b)", "relative_intensity": 0, "raman_active": true, "kinetic_energy": "O 50%, F 24%, Ti 18%"}, {"frequency_cm-1": 226, "symmetry": "B (⊥ b)", "relative_intensity": 1, "raman_active": true, "kinetic_energy": "O 60%, F 21%"}, {"frequency_cm-1": 241, "symmetry": "B (⊥ b)", "relative_intensity": 13, "raman_active": true, "kinetic_energy": "O 60%, Ti 16%"}, {"frequency_cm-1": 250, "symmetry": "A (∥ b)", "relative_intensity": 1, "raman_active": true, "kinetic_energy": "O 67%, Ti 17%"}, {"frequency_cm-1": 257, "symmetry": "B (⊥ b)", "relative_intensity": 19, "raman_active": true, "kinetic_energy": "O 77%"}, {"frequency_cm-1": 259, "symmetry": "A (∥ b)", "relative_intensity": 6, "raman_active": true, "kinetic_energy": "O 84%"}, {"frequency_cm-1": 293, "symmetry": "B (⊥ b)", "relative_intensity": 21, "raman_active": true, "kinetic_energy": "O 77%, Ti 16%"}, {"frequency_cm-1": 293, "symmetry": "A (∥ b)", "relative_intensity": 0, "raman_active": true, "kinetic_energy": "O 76%"}, {"frequency_cm-1": 327, "symmetry": "A (∥ b)", "relative_intensity": 6, "raman_active": true, "kinetic_energy": "O 79%"}, {"frequency_cm-1": 331, "symmetry": "B (⊥ b)", "relative_intensity": 1, "raman_active": true, "kinetic_energy": "Ti 46%, O 42%"}, {"frequency_cm-1": 342, "symmetry": "B (⊥ b)", "relative_intensity": 13, "raman_active": true, "kinetic_energy": "O 78%"}, {"frequency_cm-1": 351, "symmetry": "A (∥ b)", "relative_intensity": 20, "raman_active": true, "kinetic_energy": "O 78%"}, {"frequency_cm-1": 357, "symmetry": "B (⊥ b)", "relative_intensity": 9, "raman_active": true, "kinetic_energy": "O 87%"}, {"frequency_cm-1": 370, "symmetry": "A (∥ b)", "relative_intensity": 0, "raman_active": true, "kinetic_energy": "O 88%"}, {"frequency_cm-1": 388, "symmetry": "B (⊥ b)", "relative_intensity": 4, "raman_active": true, "kinetic_energy": "O 88%"}, {"frequency_cm-1": 405, "symmetry": "A (∥ b)", "relative_intensity": 5, "raman_active": true, "kinetic_energy": "Ti 46%, O 38%"}, {"frequency_cm-1": 416, "symmetry": "A (∥ b)", "relative_intensity": 5, "raman_active": true, "kinetic_energy": "O 85%"}, {"frequency_cm-1": 416, "symmetry": "B (⊥ b)", "relative_intensity": 15, "raman_active": true, "kinetic_energy": "O 70%, F 18%"}, {"frequency_cm-1": 428, "symmetry": "B (⊥ b)", "relative_intensity": 5, "raman_active": true, "kinetic_energy": "O 91%"}, {"frequency_cm-1": 429, "symmetry": "A (∥ b)", "relative_intensity": 8, "raman_active": true, "kinetic_energy": "O 90%"}, {"frequency_cm-1": 458, "symmetry": "B (⊥ b)", "relative_intensity": 3, "raman_active": true, "kinetic_energy": "O 47%, Ti 42%"}, {"frequency_cm-1": 474, "symmetry": "B (⊥ b)", "relative_intensity": 59, "raman_active": true, "kinetic_energy": "O 76%, Se 20%"}, {"frequency_cm-1": 479, "symmetry": "A (∥ b)", "relative_intensity": 7, "raman_active": true, "kinetic_energy": "O 78%, Se 17%"}, {"frequency_cm-1": 505, "symmetry": "A (∥ b)", "relative_intensity": 18, "raman_active": true, "kinetic_energy": "F 56%, Ti 30%"}, {"frequency_cm-1": 520, "symmetry": "B (⊥ b)", "relative_intensity": 37, "raman_active": true, "kinetic_energy": "O 40%, F 29%, Ti 27%"}, {"frequency_cm-1": 534, "symmetry": "A (∥ b)", "relative_intensity": 100, "raman_active": true, "kinetic_energy": "O 87%"}, {"frequency_cm-1": 536, "symmetry": "B (⊥ b)", "relative_intensity": 45, "raman_active": true, "kinetic_energy": "O 57%, Ti 21%"}, {"frequency_cm-1": 559, "symmetry": "A (∥ b)", "relative_intensity": 4, "raman_active": true, "kinetic_energy": "O 74%"}, {"frequency_cm-1": 650, "symmetry": "A (∥ b)", "relative_intensity": 26, "raman_active": true, "kinetic_energy": "O 81%, Se 17%", "motion": "stretches Se–O"}, {"frequency_cm-1": 651, "symmetry": "B (⊥ b)", "relative_intensity": 3, "raman_active": true, "kinetic_energy": "O 77%, Se 19%", "motion": "stretches Se–O"}, {"frequency_cm-1": 665, "symmetry": "B (⊥ b)", "relative_intensity": 70, "raman_active": true, "kinetic_energy": "O 83%, Se 16%", "motion": "stretches Se–O"}, {"frequency_cm-1": 675, "symmetry": "A (∥ b)", "relative_intensity": 1, "raman_active": true, "kinetic_energy": "O 80%, Se 18%", "motion": "stretches Se–O"}, {"frequency_cm-1": 689, "symmetry": "A (∥ b)", "relative_intensity": 51, "raman_active": true, "kinetic_energy": "O 81%, Se 18%", "motion": "stretches Se–O"}, {"frequency_cm-1": 698, "symmetry": "B (⊥ b)", "relative_intensity": 54, "raman_active": true, "kinetic_energy": "O 84%", "motion": "stretches Se–O"}, {"frequency_cm-1": 707, "symmetry": "B (⊥ b)", "relative_intensity": 19, "raman_active": true, "kinetic_energy": "O 82%, Se 18%", "motion": "stretches Se–O"}, {"frequency_cm-1": 765, "symmetry": "A (∥ b)", "relative_intensity": 0, "raman_active": true, "kinetic_energy": "O 83%", "motion": "stretches Se–O"}, {"frequency_cm-1": 801, "symmetry": "A (∥ b)", "relative_intensity": 4, "raman_active": true, "kinetic_energy": "O 90%", "motion": "stretches Se–O"}, {"frequency_cm-1": 803, "symmetry": "B (⊥ b)", "relative_intensity": 6, "raman_active": true, "kinetic_energy": "O 90%", "motion": "stretches Se–O"}, {"frequency_cm-1": 815, "symmetry": "B (⊥ b)", "relative_intensity": 4, "raman_active": true, "kinetic_energy": "O 89%", "motion": "stretches Se–O"}, {"frequency_cm-1": 816, "symmetry": "A (∥ b)", "relative_intensity": 0, "raman_active": true, "kinetic_energy": "O 90%", "motion": "stretches Se–O"}, {"frequency_cm-1": 873, "symmetry": "B (⊥ b)", "relative_intensity": 29, "raman_active": true, "kinetic_energy": "O 91%"}]}, "structure": {"cell": {"a": 8.363, "b": 5.38, "c": 10.792, "beta": 111.65}, "sites": [["Pb", "2a", 0.1668, 0, 0.1889], ["Pb", "2a", 0.2944, 0.5405, 0.5033], ["Ti", "2a", 0.3492, 0.5441, 0.9555], ["Se", "2a", 0.125, 0.0386, 0.8073], ["Se", "2a", 0.4902, 0.5451, 0.278], ["Cl", "2a", 0.1238, 0.0624, 0.4465], ["O", "2a", 0.0886, 0.5904, 0.2651], ["O", "2a", 0.1228, 0.7686, 0.892], ["O", "2a", 0.1689, 0.2599, 0.9312], ["O", "2a", 0.3246, 0.6095, 0.1293], ["O", "2a", 0.4169, 0.2965, 0.337], ["O", "2a", 0.4414, 0.7715, 0.3701], ["O", "2a", 0.4714, 0.8382, 0.9637], ["F", "2a", 0.3241, 0.4824, 0.7772]], "relaxed_in": "r²SCAN", "starting_structure": "a measured one from the Crystallography Open Database"}, "ground_state": {"method": "r²SCAN", "program": "dft", "energy_above_hull_meV_per_atom": 0, "magnetic_order": "none"}, "notes_on_the_results": {"notes": ["The Born charges, as means over directions and each element's atoms, are 3.40 for Pb, 6.05 for Ti, 2.91 for Se, −1.64 for Cl, −2.21 for O and −1.54 for F. A line's dipole needn't follow from the mean Born charges, since their principal values run from 2.76 to 4.16 for Pb, from 5.10 to 7.48 for Ti, from 1.50 to 4.06 for Se, from −2.17 to −1.15 for Cl, from −6.25 to −0.80 for O and from −2.71 to −0.87 for F."]}, "run_times": {"this_property": ["r²SCAN DFPT Γ-point phonons, permittivity and Born charges with their ground state (28 atoms, 36 k-points, further k-points of its own for the field's response): 1.8 min on 16 vCPUs (AMD EPYC)."]}}